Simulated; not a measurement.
{"formula": "Rb2KPaO4", "space_group": "P2/m", "property": "refractive index and optical absorption", "method": {"name": "r²SCAN by independent particles, moved to HSE06's gap, without excitons, local fields, phonons or spin–orbit coupling", "program": "dft", "known_error": "In our tests on 54 crystals with direct gaps over 1.2 eV, it missed the refractive index measured below the gap by 3% on average, while Abbe numbers were about a quarter too high, and absorption near the edge was often only half the measured."}, "notes": ["If p, d or f levels of Pa form a band edge, spin–orbit coupling mixes them, which can brighten a weak or forbidden transition, though not one that parity forbids, and can shrink the spread between polarisations. r²SCAN misplaces the f levels of Pa, so the transitions from or to them are unreliable.", "The onsets share the error of HSE06's gap. In our three tests on gaps that end in an empty f level, HSE06 without spin–orbit coupling lay 0 to 1.1 eV above the measured optical gap.", "The remaining notes are on the crystal's structure and ground state.", "Few compounds of Pa have been made, so a missing competing phase is likelier than usual.", "Where empty 5f levels set the gap, that in r²SCAN can be far narrower than a hybrid functional's, and we haven't tested it against measurement.", "With spin–orbit coupling a gap in r²SCAN is usually too narrow, so it needn't be nearer the real one than the gap without."], "caution": "Some of these results are doubtful; see the notes after them.", "structure": {"cell": {"a": 6.612, "b": 3.653, "c": 6.871, "beta": 110.66}, "sites": [["Rb", "1a", 0, 0, 0], ["Rb", "1e", 0.5, 0.5, 0], ["K", "1f", 0, 0.5, 0.5], ["Pa", "1g", 0.5, 0, 0.5], ["O", "2m", 0.3101, 0, 0.6774], ["O", "2n", 0.3074, 0.5, 0.3131]], "relaxed_in": "r²SCAN", "starting_structure": "a calculated one from the Alexandria database"}, "values": {"refractive_index_at_long_wavelengths": 1.78, "electronic_permittivity": 3.18, "refractive_index_at_589_nm": 1.82, "refractive_index_at_589_nm_by_polarisation": {"at 54° from a": 1.75, "along b": 1.82, "at 33° from c": 1.87}, "birefringence_at_long_wavelengths": 0.114, "birefringence_at_589_nm": 0.121, "abbe_number": 36, "onset_of_direct_absorption_at_1_per_μm_eV": 4.86, "onset_above_band_gap_eV": 0.56, "onset_of_direct_absorption_at_10_per_μm_eV": 5.43, "direct_absorption_at_589_nm_per_μm": 0, "efficiency_of_an_ideal_solar_cell_0.5_μm_thick_by_direct_absorption_percent": 0.0}, "ground_state": {"method": "r²SCAN", "program": "dft", "energy_above_hull_meV_per_atom": 23, "magnetic_order": "none"}, "notes_on_the_results": {"notes": ["Every transition is moved up by 0.95 eV, which makes the least direct gap 4.30 eV, as in HSE06. That is also its band gap.", "The transition across r²SCAN's least direct gap, at Γ, is weak: its Kane energy 2|p|²/m is 0.23 eV, as a mean over polarisations. The first transition at that point whose mean Kane energy is 1 eV or more lies 2.03 eV higher.", "Direct absorption that is under 1 per μm, but can still matter in a thick piece, begins at the least direct gap of 4.30 eV.", "Some polarisation reaches 1 per μm at 4.36 eV, and at 4.98 eV all of them do, a spread of 0.62 eV. The first polarisation lies at 30° from c and the last along b, 90° apart.", "Up to 11 eV, the mean ε₂, smoothed by 0.1 eV, has peaks of 3.0 at 6.9 eV, 3.4 at 8.2 eV, 2.7 at 9.3 eV and 3.7 at 10.3 eV.", "Spin–orbit coupling, which is left out, narrows the least direct gap by 0.14 eV, and may move the onsets by as much."]}, "run_times": {"this_property": ["HSE06 single point with band energies (8 atoms, 45 k-points, bands at 9 k-points): 39 s on 16 vCPUs (Intel Xeon).", "r²SCAN single point with independent-particle optics (8 atoms, 96 k-points, 75 bands, k·p interpolation between the k-points): 38 s on 4 vCPUs (Intel Xeon).", "r²SCAN single point with independent-particle optics (8 atoms, 96 k-points, 1 k-point for the optics, 27 empty bands): 26 s on 4 vCPUs (Intel Xeon).", "Together these used 15 vCPU-minutes."]}}